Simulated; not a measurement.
{"formula": "MgSb2F12", "space_group": "P-1", "property": "large polarons", "method": {"name": "r²SCAN+rVV10, by Fröhlich's model and Feynman's solution of it, from the band masses, the Born charges and the vibrations at Γ, with the response to a field in r²SCAN", "program": "dft", "known_error": "In our tests on six simple semiconductors and halides, the electrons' coupling lay within 20% of the value that follows from measurements in five (listed by Devreese, arXiv:cond-mat/0004497) and was half of it in CuCl (whose measured phonon we took from memory), and holes, edges of d or f bands and compounds of Pb, Bi or Po weren't tested."}, "notes": ["Spin–orbit coupling is left out. Where an edge is made of the levels of Sb, other than s levels, it can change that carrier's mass severalfold, and the other values change with the mass.", "Masses are in electron masses, at the polar phonons' energy from each band edge, and α is the Fröhlich coupling. The model leaves out short-range forces, which can trap a carrier whatever its α.", "Here k is in the reciprocal vectors of the cell that is given.", "The remaining notes are on the crystal's structure and ground state.", "The gap of a halide in r²SCAN+rVV10 is typically 25 to 35% too narrow, by our tests."], "caution": "Some of these results are doubtful; see the notes after them.", "values": {"electron_frohlich_coupling": 3.61, "electron_polaron_binding_meV": 197, "electron_polaron_mass_m_e": 1.7, "hole_frohlich_coupling": null, "hole_polaron_binding_meV": null, "hole_polaron_mass_m_e": null, "mean_longitudinal_polar_phonon_meV": 52}, "structure": {"cell": {"a": 4.933, "b": 5.337, "c": 8.507, "alpha": 74.33, "beta": 89.59, "gamma": 63}, "sites": [["Mg", "1a", 0, 0, 0], ["Sb", "2i", 0.2654, 0.5104, 0.7337], ["F", "2i", 0.0092, 0.7339, 0.8724], ["F", "2i", 0.0345, 0.2604, 0.4468], ["F", "2i", 0.0737, 0.26, 0.807], ["F", "2i", 0.4502, 0.7464, 0.0636], ["F", "2i", 0.4575, 0.7456, 0.7112], ["F", "2i", 0.4617, 0.7467, 0.3708]], "relaxed_in": "r²SCAN+rVV10", "starting_structure": "a guess, made by putting other elements into another crystal's structure, and relaxing or resizing it with learned potentials"}, "ground_state": {"method": "r²SCAN+rVV10", "program": "dft", "energy_above_hull_meV_per_atom": 0, "magnetic_order": "none"}, "notes_on_the_results": {"notes": ["ε∞ is 2.11 and ε₀ is 4.40, and 1/ε∞ − 1/ε₀, as a mean over directions, is 0.246. The longitudinal polar modes that screen most lie between 33 and 90 meV.", "Electrons, at Γ: the conductivity mass is 0.78, and α uses ⟨√m⟩² = 0.78. Summed over the polar modes, α is 3.61, and with a mean phonon of 52 meV the length √(ħ/2mω) is 9.7 Å. The polaron is bound by 197 meV, and its mass is 1.7.", "Holes, at the zone-boundary point k = (0, 0, 0.5): the conductivity mass is 11, and α uses ⟨√m⟩² = 14. Summed over the polar modes, α is 15.23, and with a mean phonon of 52 meV the length √(ħ/2mω) is 2.3 Å. The polaron is bound by 1420 meV, and its mass is 23000. With the band's anisotropy, the coupling is taken to add to the polaron's mass as α = 18.65 would in a round band. By direction and band, the masses run from about 5.9 to 46 or more, so one mass stands for them only roughly. The polaron's binding and mass are unsure, since so strongly coupled a carrier may well trap itself and hop, which a large polaron's model doesn't describe. None of these numbers for the holes counts as a value, since in r²SCAN+rVV10 another valley at a point near k = (0.42, 0.15, −0.01), or a flat stretch of the band, lies within 0.05 eV of their edge, and the model leaves that out."]}, "run_times": {"this_property": ["r²SCAN+rVV10 finite-difference Γ-point phonons with their ground state (15 atoms, 60 k-points): 2.2 min on 16 vCPUs (AMD EPYC).", "r²SCAN DFPT permittivity and Born charges with their ground state (15 atoms, 60 k-points, further k-points of its own for the field's response): 12 s on 16 vCPUs (AMD EPYC).", "r²SCAN+rVV10 single point with band energies, 5 runs (15 atoms, 60 k-points): from 6 s (bands at 15 k-points) to 9 s (bands at 189 k-points) on 16 vCPUs (AMD EPYC), summing to 37 s.", "Together these used 49 vCPU-minutes."]}}